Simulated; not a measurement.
{"reaction": "MoCl5(OEt) → MoCl5 + OEt", "what": "Loss of OEt from pentachloro(ethoxo)molybdenum as a radical, in the gas", "ligands": {"OEt": "ethoxo"}, "about": "Each species is calculated as one uncharged molecule in vacuum, in its lowest form found, whatever its form in a real solid, liquid or vapour. Molecules are chosen to fill series, and some have never been made.", "series": ["Loss of X from MoCl5X as a radical, in the gas", "Loss of OEt from Mo(OEt)Z5 as a radical, in the gas"], "method": {"program": "Our DFT code, in Gaussian basis sets, with all electrons and scalar relativity (X2C).", "structures": "Shapes, conformers and spins were searched with the learned potential OrbMol-v2. The lowest few of each spin were then relaxed in PBE0-D3(BJ), which also gave the harmonic vibrations. That used x2c-TZVPPall on C and H, and the energies' basis on other atoms.", "energies": "Single points on those structures, each with a search for lower electronic states, in x2c-TZVPPall (quadruple zeta from K on) with added diffuse functions, and with no counterpoise correction. Open shells are unrestricted, and so is a singlet where that lowers it. Each species has the spin that is lowest in ωB97M-V, which is the main method. ωB97M(2) is a double hybrid. Its second-order term can fail badly for a partly filled d shell, above all in the first row.", "CCSD(T)": "On restricted Hartree–Fock orbitals, in x2c-TZVPPall, plus MP2's change on going to x2c-QZVPPall with added diffuse functions. Hf to Hg instead have cc-pwCVTZ-PP and cc-pwCVQZ-PP, with core potentials. The valence is correlated, with any shells just under it, and the rest is frozen. It isn't extrapolated to a complete basis.", "ωB97M-V in PySCF": "A repeat in a second code, PySCF, on the same structures, in def2-TZVPPD, which has core potentials beyond Kr and otherwise no relativity.", "thermal_terms": "An ideal gas at 1 bar, of rigid rotors with PBE0-D3(BJ)'s unscaled harmonic vibrations. The entropy of modes under about 100 cm⁻¹ is damped by Grimme's formula. Only one conformer counts, so entropies and free energies of floppy molecules are rough. All the methods share these terms, and the spin–orbit shift.", "charges_and_bond_orders": "Intrinsic charges and spin populations come from our DFT code's own form of intrinsic atomic orbitals, and bond orders are Wiberg–Mayer indices in similar orbitals.", "spin_orbit_coupling": "Its shift is that of self-consistent two-component PBE0, in a triple-zeta basis with spin–orbit core potentials on heavy atoms. A light degenerate radical has its first-order lowering instead, and a free F, Cl or Br atom has its hydride's shift plus that lowering (an atom's from our DFT code's built-in PBE atom)."}, "check_against_measurements": "This reaction counts as unchecked, as the check had too few cases like it. On 30 measured transition metals' bond enthalpies (nearly all to F, Cl or methyl, and none of them to Zr or Hf), ωB97M-V is off by a mean of 18 kJ/mol (4.8%), and passes the marks that were set beforehand.", "check_of_the_search": "Of 139 random reactions that were searched again, with 2.5 times the effort and other random starts, 0 of 263 species and 2 of 32 saddles came out over 4 kJ/mol lower. The largest fall in a barrier was 41 kJ/mol (13%). The reaction enthalpies moved by a mean of 0.1 kJ/mol (0.04%). That leaves out 1 whose repeat hadn't ended.", "doubts": ["Some of these results are doubtful; see the notes after them."], "products_less_reactants": {"enthalpy_at_298_K_kJ_per_mol": {"ωB97M-V": 161.0, "PBE0-D3(BJ)": 178.3, "r²SCAN-D4": 210.8, "ωB97M(2)": 210.6, "CCSD(T)": 200.9, "ωB97M-V in PySCF": 165.2}, "agreement": "The 6 values agree on its sign. They span 50 kJ/mol, or 31% of ωB97M-V's.", "its_parts_kJ_per_mol": {"ωB97M-V electronic energy": 176.4, "spin–orbit shift": -1.8, "PBE0-D3(BJ) zero-point energy": -16.4, "heating to 298 K": 2.8}, "PBE0-D3(BJ)_entropy_at_298_K_J_per_mol_K": 193, "ωB97M-V_Gibbs_energy_at_1_bar_kJ_per_mol": {"298 K": 104, "500 K": 63, "700 K": 23}, "D3(BJ)_dispersion's_part_of_PBE0's_value_kJ_per_mol": 17.6}, "the_broken_bond_in_PBE0-D3(BJ)": {"ligand": "OEt", "distances_Å": {"Mo–O": 1.8}, "bond_order": 1.17, "relaxed_force_constant_N_per_m": 425, "ligand's_intrinsic_charge_e": -0.01, "ligand's_Bader_charge_e": -0.24, "electronic_energy_to_part_the_unrelaxed_fragments_kJ_per_mol": 308, "their_relaxation_afterwards_kJ_per_mol": {"the rest": -108, "the ligand": -6}}, "ceilings_on_the_rate": {"method": "A rough ceiling, as no path was searched: the equilibrium constant, times the rate at which the two products would rejoin if every collision of hard spheres 5 Å across did so, and at most kT/h. A barrier to rejoining, a change of spin or the need to line up makes the real rate lower, perhaps by powers of ten. It's the forward rate alone, in the high-pressure limit, so a small molecule at a reactor's pressure can be far slower, and a surface far faster. The rates aren't checked against measurements, and an error of 10 kJ/mol changes one 8-fold at 300 °C. The methods share their entropies, whose error can be tenfold too, and isn't in the spread.", "200 °C": {"log10_of_the_rate_per_s": {"ωB97M-V": 2.2, "PBE0-D3(BJ)": 0.3, "r²SCAN-D4": -3.3, "ωB97M(2)": -3.2, "CCSD(T)": -2.2}, "spread_across_methods_in_powers_of_ten": 5.5, "in_ωB97M-V": {"set_by": "the products' parting", "ΔH_kJ_per_mol": 160, "log10_of_the_prefactor_of_exp(−ΔH/RT)_per_s": 20.0}}, "300 °C": {"log10_of_the_rate_per_s": {"ωB97M-V": 5.3, "PBE0-D3(BJ)": 3.8, "r²SCAN-D4": 0.8, "ωB97M(2)": 0.8, "CCSD(T)": 1.7}, "spread_across_methods_in_powers_of_ten": 4.5, "in_ωB97M-V": {"set_by": "the products' parting", "ΔH_kJ_per_mol": 160, "log10_of_the_prefactor_of_exp(−ΔH/RT)_per_s": 19.9}}, "400 °C": {"log10_of_the_rate_per_s": {"ωB97M-V": 7.5, "PBE0-D3(BJ)": 6.2, "r²SCAN-D4": 3.7, "ωB97M(2)": 3.7, "CCSD(T)": 4.4}, "spread_across_methods_in_powers_of_ten": 3.9, "in_ωB97M-V": {"set_by": "the products' parting", "ΔH_kJ_per_mol": 159, "log10_of_the_prefactor_of_exp(−ΔH/RT)_per_s": 19.9}}}, "species": [{"species": "MoCl5(OEt)", "name": "pentachloro(ethoxo)molybdenum", "formula": "C2H5Cl5MoO", "spin": "singlet", "starts_relaxed": {"by the learned potential": 32, "by DFT, until clearly higher": 3}, "in_PBE0-D3(BJ)": {"bonds_to_the_centre": [{"ligand": "Cl", "count": 2, "distances_Å": {"Mo–Cl": 2.324}, "bond_order": 0.82, "relaxed_force_constant_N_per_m": 170, "ligand's_intrinsic_charge_e": -0.3}, {"ligand": "Cl", "count": 3, "distances_Å": {"Mo–Cl": 2.282}, "bond_order": 0.92, "relaxed_force_constant_N_per_m": 208, "ligand's_intrinsic_charge_e": -0.26}, {"ligand": "OEt", "count": 1, "distances_Å": {"Mo–O": 1.8}, "bond_order": 1.17, "relaxed_force_constant_N_per_m": 425, "ligand's_intrinsic_charge_e": -0.01}], "angles_degrees": {"Cl–Mo–Cl": [86, 88, 90, 92, 93, 177, 178], "Cl–Mo–O": [85, 96, 167]}, "centre's_charge_e": {"intrinsic": 1.39, "Bader": 2.44}, "dipole_moment_D": 4.47, "highest_filled_level_eV": -8.62, "orbital_gap_eV": 3.28, "zero_point_energy_kJ_per_mol": 203.2, "entropy_at_298_K_J_per_mol_K": 487, "strongest_harmonic_infrared_bands_[cm⁻¹,km/mol]": [[386, 390], [419, 86], [644, 134], [961, 58], [1092, 203]], "atoms_Å": "Mo 0.000 0.000 0.000; Cl 1.773 1.478 -0.273; Cl 1.060 -1.656 -1.239; Cl 1.153 -0.814 1.793; Cl -1.092 1.554 1.265; Cl -1.763 -1.405 0.354; C -1.295 1.462 -3.711; C -0.142 0.926 -2.900; O -0.553 0.618 -1.597; H -1.691 2.375 -3.268; H -2.096 0.726 -3.782; H -0.944 1.690 -4.718; H 0.274 0.001 -3.317; H 0.675 1.651 -2.799"}}, {"species": "MoCl5", "name": "molybdenum pentachloride", "formula": "Cl5Mo", "spin": "doublet", "⟨S²⟩_in_ωB97M-V": 0.757, "starts_relaxed": {"by the learned potential": 16, "by DFT, until clearly higher": 6}, "in_PBE0-D3(BJ)": {"bonds_to_the_centre": [{"ligand": "Cl", "count": 2, "distances_Å": {"Mo–Cl": 2.229}, "bond_order": 1.02, "relaxed_force_constant_N_per_m": 234, "ligand's_intrinsic_charge_e": -0.21}, {"ligand": "Cl", "count": 2, "distances_Å": {"Mo–Cl": 2.291}, "bond_order": 0.89, "relaxed_force_constant_N_per_m": 210, "ligand's_intrinsic_charge_e": -0.31}, {"ligand": "Cl", "count": 1, "distances_Å": {"Mo–Cl": 2.205}, "bond_order": 1.07, "relaxed_force_constant_N_per_m": 226, "ligand's_intrinsic_charge_e": -0.17}], "angles_degrees": {"Cl–Mo–Cl": [89, 93, 119, 121, 174]}, "centre's_charge_e": {"intrinsic": 1.2, "Bader": 2.09}, "centre's_intrinsic_spin_population": 0.89, "dipole_moment_D": 0.82, "highest_filled_level_eV": -7.73, "orbital_gap_eV": 2.44, "zero_point_energy_kJ_per_mol": 17.7, "entropy_at_298_K_J_per_mol_K": 401, "strongest_harmonic_infrared_bands_[cm⁻¹,km/mol]": [[151, 13], [180, 4], [396, 198], [429, 148], [452, 115]], "atoms_Å": "Mo 0.000 0.000 0.000; Cl -1.721 0.029 -1.417; Cl -1.262 -1.284 1.418; Cl 0.102 1.559 1.590; Cl 1.571 -1.539 -0.168; Cl 1.106 1.438 -1.401"}}, {"species": "OEt", "name": "ethoxyl radical", "formula": "C2H5O", "smiles": "CC[O]", "spin": "doublet", "⟨S²⟩_in_ωB97M-V": 0.754}], "notes_on_the_results": {"doubts": ["ωB97M-V's reaction energy is 40 kJ/mol below CCSD(T)'s 216 (both electronic), so the main value is unsure."]}, "run_times": ["search over shapes, conformers and spins, with the learned potential OrbMol-v2, 3 runs (6 to 14 atoms): 22 to 102 s each on 4 vCPUs (AMD EPYC).", "PBE0-D3(BJ) relaxations and vibrations, in our DFT code (14 atoms): 450 s on 8 vCPUs (AMD EPYC).", "single points in four functionals, with PBE0's charges and bond orders, in our DFT code (14 atoms): 325 s on 8 vCPUs (AMD EPYC).", "PBE0-D3(BJ) relaxations and vibrations, in our DFT code, 2 runs (6 to 8 atoms): 45 to 1,957 s each on 4 vCPUs (AMD EPYC).", "single points in four functionals, with PBE0's charges and bond orders, in our DFT code, 2 runs (6 to 8 atoms): 31 to 144 s each on 4 vCPUs (AMD EPYC).", "PBE0 single points without and with spin–orbit coupling, in our DFT code (14 atoms): 17 s on 8 vCPUs (AMD EPYC).", "CCSD(T) in a triple-zeta basis, and MP2 in a quadruple-zeta one, in our DFT code, 2 runs (6 to 14 atoms): 484 to 508 s each on 16 vCPUs (AMD EPYC).", "PBE0 single points without and with spin–orbit coupling, in our DFT code, 2 runs (6 to 8 atoms): 19 to 94 s each on 4 vCPUs (AMD EPYC).", "CCSD(T) in a triple-zeta basis, and MP2 in a quadruple-zeta one, in our DFT code (8 atoms): 27 s on 8 vCPUs (AMD EPYC).", "PBE0-D3(BJ) single points of the two unrelaxed fragments, in our DFT code (6 atoms): 30 s on 4 vCPUs (AMD EPYC)."]}